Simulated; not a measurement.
{"formula": "BaW4O12", "space_group": "Im-3m", "property": "Raman spectrum", "method": {"name": "harmonic modes at Γ, from force constants by displacements in r²SCAN+U", "program": "The DFT code, with our own scripts for the modes and their symmetries", "known_error": "In our tests on 8 metals, half of 23 measured Raman lines were met within 2.1%, but three were 13 to 15% off."}, "notes": ["Only a few kinds of bond are examined in naming a mode's motion, so it may also stretch others.", "The lines' areas aren't calculated.", "Scattering by magnons is left out.", "The k-points can move a metal's low modes far: in our tests a denser mesh raised one by half in one metal, and made a large imaginary one real in another.", "The values leave out spin–orbit coupling.", "The remaining notes are on the crystal's structure and ground state.", "r²SCAN+U can choose the wrong magnetic order, or give one to a crystal that really has none."], "caution": "Some of these results are doubtful; see the notes after them.", "structure": {"cell": {"a": 7.732}, "sites": [["Ba", "2a", 0, 0, 0], ["W", "8c", 0.25, 0.25, 0.25], ["O", "24h", 0, 0.2486, 0.2486]], "relaxed_in": "r²SCAN+U (U = 3 eV on W)", "starting_structure": "a calculated one from the Alexandria database"}, "values": {"lines_allowed_by_symmetry": 5, "strongest_line_cm-1": null, "strongest_line_percent_of_area": null, "strongest_line_efficiency_1e-9_per_cm_per_sr": null, "total_efficiency_1e-9_per_cm_per_sr": null, "lines": [{"frequency_cm-1": 198, "symmetry": "Eg", "kinetic_energy_and_motion": "O 100%"}, {"frequency_cm-1": 382, "symmetry": "T2g", "kinetic_energy_and_motion": "O 100%"}, {"frequency_cm-1": 469, "symmetry": "Eg", "kinetic_energy_and_motion": "O 100%"}, {"frequency_cm-1": 492, "symmetry": "A1g", "kinetic_energy_and_motion": "O 100%"}, {"frequency_cm-1": 861, "symmetry": "T2g", "kinetic_energy_and_motion": "O 100%; stretches W–O"}], "optical_modes_by_where_symmetry_allows_them": {"Raman": "A1g + 2Eg + 2T2g", "infrared": "5T1u", "neither Raman nor infrared": "A2g + 2A2u + 2Eu + 2T1g + 3T2u"}}, "ground_state": {"method": "r²SCAN+U", "program": "dft", "energy_above_hull_meV_per_atom": 67, "magnetic_order": "ferromagnetic", "kind_of_order_is_decided_in_this_method": false}, "notes_on_the_results": {"notes": ["The run for the vibrations, on its own k-mesh and smearing, lost the crystal's weak moments. The largest, on W, went from 0.059 to 0.000 μB. So these frequencies aren't those of the crystal's own magnetic state, which may have others.", "In r²SCAN+U the crystal has no gap, so any laser would be in resonance.", "A separate calculation of its harmonic spectrum, by frozen waves, found no imaginary mode at its own wavevectors.", "The remaining notes are on the crystal's structure and ground state.", "The ground state's Fermi level lies about 1.4 eV above a gap of about 0.8 eV, with 2 electrons between them for every 17 atoms.", "The crystal comes out as a metal with its U, which suits insulators: a U favours moments, and an order of charges or orbitals that would open a gap can be missed.", "The moments vanish in a run with spin–orbit coupling, so the magnetic order that is given may exist only without it."]}, "run_times": {"this_property": ["r²SCAN+U finite-difference Γ-point phonons with their ground state (17 atoms, 8×8×8 k-mesh, spin-polarised): 4.1 min on 16 vCPUs (AMD EPYC)."]}}